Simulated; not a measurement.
{"formula": "Sr2MgWO6", "space_group": "P2_1/c", "property": "band gap", "method": {"name": "HSE06, without phonons or spin–orbit coupling, but for the values that name the coupling", "program": "dft"}, "notes": ["The change that spin–orbit coupling makes to the gap is from HSE06 made self-consistent with it.", "Coordinates of k are in the reciprocal axes of the conventional cell."], "structure": {"cell": {"a": 5.612, "b": 5.587, "c": 9.68, "beta": 125.38}, "sites": [["Sr", "4e", 0.2519, 0.0081, 0.7498], ["Mg", "2a", 0, 0, 0], ["W", "2d", 0.5, 0, 0.5], ["O", "4e", 0.2122, 0.003, 0.2593], ["O", "4e", 0.2718, 0.7292, 0.0242], ["O", "4e", 0.2966, 0.246, 0.0244]], "relaxed_in": "r²SCAN", "starting_structure": "a calculated one from the Alexandria database"}, "values": {"band_gap_eV": 4.5, "gap_type": "direct", "valence_top_at": "Γ", "conduction_bottom_at": "Γ", "least_direct_gap_eV": 4.5, "band_gap_with_spin_orbit_eV": 4.47, "least_direct_gap_with_spin_orbit_eV": 4.47}, "measured": ["Measured on Sr2MgWO6 (I4/m): optical gap 3.6 eV (onset of absorption, approximate).", "Measured on Sr2MgWO6 (I4/m): optical gap 3.6 eV (at room temperature, from the onset of optical absorption)."], "ground_state": {"method": "r²SCAN", "program": "dft", "energy_above_hull_meV_per_atom": 0, "band_gap_eV": 3.47, "band_gap_with_spin_orbit_eV": 3.43, "magnetic_order": "none"}, "notes_on_the_results": {"notes": ["The valence bands are as high at a point near k = (0, 0, 0.33), to within 0.01 eV."], "on_the_method": {"known_error": "In our tests on 35 oxides of early transition metals to which it gave over 4 eV, HSE06's gap was always wider than the measured one, mostly an edge of absorption, by 1.0 eV on average."}}, "run_times": {"this_property": ["HSE06 single point with band energies, 2 runs (20 atoms): 11 s (18 k-points, bands at 1 k-point) and 19 s (24 k-points, bands at 7 k-points) on 16 vCPUs (AMD EPYC).", "HSE06+SOC single point with band energies (20 atoms, 18 k-points, bands at 1 k-point): 69 s on 16 vCPUs (AMD EPYC).", "Together these used 26 vCPU-minutes."]}}